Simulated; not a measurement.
{"formula": "MnTe", "space_group": "F-43m", "property": "a calculation that gave no result", "of": {"calculation": "magnetocrystalline anisotropy", "settings": {"functional": "r2SCAN", "self-consistent": false}}, "method": {"name": "magnetocrystalline anisotropy, for the crystal as relaxed in r²SCAN+rVV10", "program": "dft"}, "notes": ["The remaining notes are on the crystal's structure and ground state.", "Without a U, the gap in r²SCAN+rVV10 of a compound with moments on an open d shell can be several times too narrow.", "With spin–orbit coupling a gap in r²SCAN+rVV10 is usually too narrow, so it needn't be nearer the real one than the gap without.", "r²SCAN+rVV10 can choose the wrong magnetic order, or give one to a crystal that really has none."], "caution": "The crystal's structure or ground state is in some doubt; see the notes after the results.", "structure": {"cell": {"a": 6.272}, "sites": [["Mn", "4a", 0, 0, 0], ["Te", "4c", 0.25, 0.25, 0.25]], "relaxed_in": "r²SCAN+rVV10", "starting_structure": "a calculated one from the Open Quantum Materials Database"}, "ground_state": {"method": "r²SCAN+rVV10", "program": "dft", "energy_above_hull_meV_per_atom": 29, "magnetic_order": "antiferromagnetic"}, "notes_on_the_results": {"notes": ["The anisotropy is not settled, since spin–orbit coupling cants the spins or mixes the levels too strongly for second variation to hold. Second variation gives K = 24968.71 MJ/m³, which isn't given as a value. Spin–orbit coupling is added to the collinear state by second variation. In r²SCAN the spin moments within atomic spheres are Mn ±4.34 μB. Without spin–orbit coupling, and on a rough k-mesh, the gap is about 2.0 eV. The finest k-mesh has 600 points, with 139 empty bands and a smearing of 0.05 eV.", "The remaining notes are on the crystal's structure and ground state.", "The crystal lies 29 meV per atom above another structure of this formula, one from our own calculations in space group P4/nmm.", "Another structure of this formula, a measured one (COD 1537607) in space group P6_3/mmc, lies 17 meV per atom below the crystal.", "In its magnetic order, a distortion strains the crystal by up to 0.4%, which is averaged out in the structure that is given."]}, "run_times": {"this_calculation": ["r²SCAN single point with force-theorem magnetic anisotropy (8 atoms, 75 k-points, spin-polarised): 74 s on 4 vCPUs (AMD EPYC).", "r²SCAN single point with force-theorem magnetic anisotropy (8 atoms, 75 k-points, 600-point k-mesh for the non-self-consistent bands, spin-polarised): 75 s on 16 vCPUs (AMD EPYC).", "pymatgen, Ewald sums of magnetic dipoles: 1 s on 4 vCPUs (AMD EPYC).", "Together these used 25 vCPU-minutes."]}}